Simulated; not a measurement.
{"material": "GaN with B on 16.7% of the cation sites, as a (0001) film at 0% biaxial strain", "series": ["GaN with 8 X on cation sites, in a cell of 48 formula units, as a film at 0% strain: the element X changes", "Wurtzites with 8 B on cation sites, in a cell of 48 formula units, as a film at 0% strain: the host changes", "GaN with n B on cation sites, in a cell of 48 formula units, as a film at 0% strain: the number n changes", "GaN with 8 B on cation sites, in a cell of 48 formula units, as a film: the strain changes"], "method": "Plane-wave PAW DFT in our DFT code, with static nuclei, in a neutral periodic cell of 48 formula units, Ga40B8N48. Structures were searched with the learned potential PET-MAD, which also proposed the steps, and relaxed on r²SCAN+rVV10's forces at the k-point (¼, ¼, ¼). Values in r²SCAN, PBEsol and LDA are each relaxed again in that functional, on its own lattice, and HSE06's are single points on the r²SCAN+rVV10 structures. Energies, gaps and charges are taken on four k-points that include Γ, after a search for lower electronic states, which also tries spin in the main method, and in the others if the gap is narrow. A gap is between the last filled and the first empty level there, a defect's included. The smooth cutoff is centred at 570 eV, or 510 eV in HSE06. The film is a bulk cell with no surfaces, whose plane is held at this strain from the same composition's stress-free wurtzite phase (positive is tensile). Its height is free. The cations are in one fixed quasi-random arrangement. Coordinations are Hoppe's effective ones, with their weighted bond lengths. The layered structure is the wurtzite's own cell, relaxed with each column's mean buckling held at zero, so it needn't be a minimum. Two cells' levels are lined up by the mean electrostatic potential at their N atoms. There is no vibrational, surface or interface energy.", "known_errors": ["The checks against measurements give mean differences, for r²SCAN+rVV10 unless another method is named. Our marks were set beforehand. A value's is in brackets, and changes between compositions or stresses have to be within 50% of their size, with 80% going the right way.", "The lattice constant a, against AlScN and GaScN films: 0.8% off on 13 values (mark 1%); the changes are 31% off; 9 of 9 go the right way. This met our marks.", "The ratio c/a, against AlScN, AlBN, GaScN and ZnMgO films: 0.9% off on 20 values (mark 1.5%); the changes are 33% off; 12 of 12 go the right way. This met our marks.", "The HSE06 gap, against AlScN, AlBN, AlYN and ZnMgO films: 12% off on 13 values (mark 10%); the changes are 39% off; 7 of 8 go the right way. This missed our marks.", "The dopant's share past which rock salt is lower than wurtzite, against where it first appears in films: 33% off on 4 values (mark 25%). This missed our marks. It's 49% against 35 to 40% in AlScN, 37% against 58% in ZnMgO, and 19% against 30% in AlCrN.", "Other dopants weren't checked, nor the effects of vacancies or strain.", "VASP's r²SCAN+rVV10 differs by 1% on 7 energies (of 339 meV per formula unit on average).", "In undoped crystals, on 33 energies (of 350 meV per formula unit on average), the differences from the RPA are 3% for r²SCAN+rVV10, 5% for r²SCAN, 9% for PBEsol, 6% for LDA and 4% for HSE06.", "A doped cell's stress-free phases are searched twice, the second time harder. So a lower form may remain.", "Another quasi-random arrangement of the dopants changed 36 energies between phases by 5% on average, and 27 meV per formula unit at most."], "energy_over_the_wurtzite_phase_meV_per_formula_unit": {"layered hexagonal (held flat)": {"r²SCAN+rVV10": 415.5, "r²SCAN": 395.9, "PBEsol": 409.4, "LDA": 436.6, "HSE06": 400.7, "methods_agree_on_the_sign": "yes"}}, "lowest_of_these": {"r²SCAN+rVV10": "wurtzite", "r²SCAN": "wurtzite", "PBEsol": "wurtzite", "LDA": "wurtzite", "HSE06": "wurtzite"}, "changes": {"from": "GaN with B on 16.7% of the cation sites, stress-free", "the layered hexagonal (held flat) phase's energy over the wurtzite phase's, in meV per formula unit": {"r²SCAN+rVV10": 18.2, "r²SCAN": 11.7, "PBEsol": 18.1, "LDA": 21.1, "HSE06": 14.2, "methods_agree_on_the_sign": "yes"}, "the wurtzite phase's gap, in eV": {"r²SCAN+rVV10": 0.0, "r²SCAN": 0.0, "PBEsol": 0.0, "LDA": 0.0, "HSE06": 0.0, "methods_agree_on_the_sign": "too close to tell"}, "the wurtzite phase's last filled and first empty levels, in eV": {"HSE06": [0.0, 0.0]}}, "phases": {"wurtzite": {"search": "PET-MAD relaxed 17 starts, of which 17 kept this phase, and r²SCAN+rVV10 refined 1.", "r²SCAN+rVV10": {"a_A": 3.07, "c_A": 5.04, "c_over_a": 1.641, "mean_u": 0.3784, "least_and_most_buckling_of_a_column_A": [0.28, 0.86], "volume_per_cation_site_A3": 20.57, "by_element": {"Ga": {"coordination": 4.0, "bond_A": 1.934, "bader_charge_e": 1.66}, "B": {"coordination": 3.8, "bond_A": 1.625, "bader_charge_e": 2.21}, "N": {"coordination": 3.4, "bond_A": 1.828, "bader_charge_e": -1.75}}, "mean_stress_in_the_plane_GPa": 0.0}, "r²SCAN": {"a_A": 3.076, "c_A": 5.051}, "PBEsol": {"a_A": 3.074, "c_A": 5.044}, "LDA": {"a_A": 3.049, "c_A": 4.985}, "gap_eV": {"r²SCAN+rVV10": 2.68, "r²SCAN": 2.61, "PBEsol": 2.29, "LDA": 2.58, "HSE06": 3.56}}, "layered hexagonal (held flat)": {"r²SCAN+rVV10": {"a_A": 3.07, "c_A": 5.341, "c_over_a": 1.739, "mean_u": 0.5, "least_and_most_buckling_of_a_column_A": [0.0, 0.0], "volume_per_cation_site_A3": 21.8, "by_element": {"Ga": {"coordination": 3.2, "bond_A": 1.867, "bader_charge_e": 1.68}, "B": {"coordination": 2.9, "bond_A": 1.486, "bader_charge_e": 2.28}, "N": {"coordination": 2.5, "bond_A": 1.712, "bader_charge_e": -1.78}}, "mean_stress_in_the_plane_GPa": -8.2}, "r²SCAN": {"a_A": 3.076, "c_A": 5.432}, "PBEsol": {"a_A": 3.074, "c_A": 5.366}, "LDA": {"a_A": 3.049, "c_A": 5.279}, "gap_eV": {"r²SCAN+rVV10": 2.35, "r²SCAN": 2.33, "PBEsol": 1.89, "LDA": 2.13, "HSE06": 3.24}, "last_filled_and_first_empty_levels'_shifts_from_the_wurtzite_phase_eV": {"HSE06": [0.0, -0.31]}}}, "r²SCAN+rVV10_structure_of_the_wurtzite_phase": {"cell_A": [[9.211, 0.0, 0.0], [0.0, 10.636, 0.0], [0.0, 0.0, 10.08]], "fractional_positions": {"Ga": "0.9974 0.9977 0.0020; 0.1688 0.2522 0.0009; 0.9965 0.1726 0.2511; 0.1686 0.4243 0.2476; 0.0065 0.9990 0.5023; 0.1747 0.2505 0.5010; 0.0004 0.1667 0.7518; 0.1806 0.4273 0.7474; 0.9936 0.4985 0.0070; 0.1777 0.7458 0.0009; 0.9964 0.6639 0.2517; 0.1756 0.9098 0.2590; 0.0038 0.5020 0.4958; 0.1835 0.7415 0.5020; 0.0052 0.6662 0.7529; 0.1776 0.9077 0.7444; 0.3405 0.9995 0.0001; 0.5004 0.2501 0.9940; 0.3363 0.1625 0.2572; 0.5019 0.4292 0.2478; 0.4904 0.2561 0.5072; 0.3350 0.1699 0.7441; 0.3406 0.5070 0.9876; 0.5022 0.7501 0.0068; 0.5003 0.9071 0.2510; 0.4897 0.7425 0.4940; 0.4965 0.9116 0.7506; 0.8289 0.2484 0.0077; 0.6632 0.1730 0.2448; 0.6550 0.0034 0.5007; 0.8304 0.2537 0.4954; 0.6596 0.1710 0.7569; 0.8257 0.4163 0.7492; 0.6671 0.4998 0.0077; 0.8232 0.7534 0.0081; 0.8234 0.9151 0.2475; 0.6558 0.5009 0.4950; 0.8285 0.7518 0.4977; 0.6556 0.6599 0.7507; 0.8255 0.9180 0.7577", "B": "0.3354 0.9970 0.5023; 0.4970 0.4281 0.7483; 0.3401 0.6562 0.2478; 0.3344 0.5008 0.4593; 0.3451 0.6587 0.7492; 0.6647 0.0005 0.0018; 0.8322 0.4241 0.2563; 0.6688 0.6588 0.2573", "N": "0.0016 0.9949 0.1940; 0.1706 0.2526 0.1927; 0.0025 0.1699 0.4401; 0.1931 0.4281 0.4427; 0.0017 0.9932 0.6932; 0.1660 0.2561 0.6891; 0.9986 0.1672 0.9431; 0.1659 0.4219 0.9418; 0.9773 0.4897 0.2013; 0.1940 0.7342 0.1971; 0.0040 0.6740 0.4407; 0.1927 0.9213 0.4523; 0.9978 0.4986 0.6856; 0.1959 0.7287 0.6944; 0.9972 0.6711 0.9470; 0.1696 0.9148 0.9366; 0.3361 0.9967 0.1874; 0.4944 0.2602 0.1856; 0.3354 0.1422 0.4496; 0.4713 0.4267 0.4387; 0.3370 0.0019 0.6652; 0.4966 0.2798 0.6983; 0.3325 0.1650 0.9335; 0.5057 0.4169 0.9173; 0.3352 0.5227 0.1839; 0.5003 0.7245 0.2038; 0.3346 0.6399 0.4141; 0.4761 0.9213 0.4456; 0.3592 0.5132 0.7067; 0.4790 0.7380 0.6897; 0.3417 0.6724 0.9124; 0.5229 0.9249 0.9468; 0.6621 0.0027 0.1667; 0.8291 0.2781 0.1995; 0.6577 0.1724 0.4359; 0.8313 0.4216 0.4172; 0.6601 0.0029 0.6884; 0.8301 0.2480 0.6863; 0.6661 0.1443 0.9501; 0.8295 0.4139 0.9378; 0.6859 0.5108 0.2060; 0.8059 0.7380 0.2007; 0.6634 0.6675 0.4168; 0.8287 0.9223 0.4377; 0.6445 0.4895 0.6888; 0.8281 0.7476 0.6897; 0.6652 0.6643 0.9386; 0.8091 0.9278 0.9516"}}, "run_times": ["one phase's search with PET-MAD, and its r²SCAN+rVV10 relaxations in our DFT code (96 atoms): 242 s on 4 vCPUs (AMD EPYC).", "one phase's search with PET-MAD, and its r²SCAN+rVV10 relaxations in our DFT code (96 atoms): 132 s on 8 vCPUs (AMD EPYC).", "one phase's r²SCAN+rVV10 relaxations in our DFT code as a clamped film, with starts and steps from PET-MAD (96 atoms): 133 s on 8 vCPUs (AMD EPYC).", "one route's r²SCAN+rVV10 relaxations and elastic bands in our DFT code, with starts and steps from PET-MAD (96 atoms): 843 s on 8 vCPUs (AMD EPYC).", "r²SCAN+rVV10 single points in our DFT code, with a search for lower electronic states and Bader charges (96 atoms): 251 s on 16 vCPUs (Intel Xeon 6975P-C).", "the phases, bands and saddle relaxed again in r²SCAN, in our DFT code, with steps from PET-MAD (96 atoms): 493 s on 8 vCPUs (AMD EPYC).", "r²SCAN single points in our DFT code, with a search for lower electronic states (96 atoms): 59 s on 16 vCPUs (Intel Xeon 6975P-C).", "the phases, bands and saddle relaxed again in PBEsol, in our DFT code, with steps from PET-MAD (96 atoms): 892 s on 8 vCPUs (AMD EPYC).", "PBEsol single points in our DFT code, with a search for lower electronic states (96 atoms): 40 s on 16 vCPUs (Intel Xeon 6975P-C).", "the phases, bands and saddle relaxed again in LDA, in our DFT code, with steps from PET-MAD (96 atoms): 941 s on 8 vCPUs (AMD EPYC).", "LDA single points in our DFT code, with a search for lower electronic states (96 atoms): 59 s on 16 vCPUs (Intel Xeon 6975P-C).", "HSE06 single points in our DFT code, with a search for lower electronic states (96 atoms): 27 s on one H100."]}